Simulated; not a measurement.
{"fragment": "Rh(Me-amd)(CO)2", "formula": "RhC6H9N2O2", "covered_by": "CO*, 12 in the cell, or 7.6 a nm²", "abbreviations": {"Me-amd": "N,N'-dimethylacetamidinate, C4H9N2"}, "face": "Rh(111)", "about": "Part of a network of reactions for the thermal atomic layer deposition of Rh on itself. The slab was cut from the crystal at rev-vdW-DF2's lattice (a = 3.811 Å), and is 6.6 Å thick, with its lowest 50% of atoms held. In rev-vdW-DF2's tests of this slab with Cl, CO and an adatom, a finer k-mesh than the energies' moved an energy of adsorption by up to 0.01 eV (0.6%), a wider cell (where the site was the same) by 0.04 eV (2.1%), and more held layers by 0.06 eV (3.0%), where the percentages are of those energies' mean size. The clean slab has no moment in rev-vdW-DF2, but r²SCAN+rVV10 has a magnetic state that is 3 meV an atom lower, which isn't used.", "method": "Plane-wave PAW DFT in our DFT code. rev-vdW-DF2 made the structures and vibrations, from starts that learned potentials proposed, and r²SCAN+rVV10, optB88-vdW and RPBE are single points on those structures. optB88-vdW is close kin to rev-vdW-DF2, so their agreement shows little. RPBE has no dispersion, so it binds large fragments too weakly, to the slab and to each other. A star marks what is adsorbed. Energies are electronic, with no zero-point energy unless they say so. PET-MAD ran with D3 dispersion. The slab is Rh100, with its lowest 50 atoms held, in a cell of 1.57 nm² by 25 Å, with a dipole correction. Its k-mesh is 2×2 shifted for structures and 3×3 for energies, which are extrapolated from a Gaussian smearing of 0.2 eV. Each energy had a search for lower electronic states. rev-vdW-DF2's also tested for a magnet, and the other methods have spin only where it found one. In a bond or a structure the slab's atoms are marked (s) and the layer's (l), and z is from the slab's highest atom under the layer alone. Atoms count as bonded within 1.22 times the sum of their covalent radii plus 0.1 Å, and hollows of different stacking aren't told apart. Wavenumbers are with the slab held still, so by the reduced mass the stretch of a bond to one of its atoms is too low, by up to about half where that atom is much the lighter. The layer is held still too, so the stretch of a heavy atom's bond to one of its light atoms can be several times too low. The layer's copies are spectators, and whatever the equation names is added to them. Every structure has that same count, which stay whole on the slab but are arranged anew, and its energy is taken against the layer alone, as its own search arranged it, which needn't be the lowest way. What is added can squeeze the spectators into the rest of a small cell, which can cost more than on a wide face at this coverage. Only a metal atom that is added, bare or in a complex, may bond to spectators, and not if one of its ligands is their like. Any other bond to one counts as another species, and so as another step. Whether such a layer would form, or last at a process's temperature, isn't tested here.", "the_layer_alone_in_rev-vdW-DF2": {"copies_by_their_bonds": {"C to 3 Rh": 9, "C to 1 Rh": 3}}, "known_errors": ["Against 9 binding energies of H, O and small molecules on Ru, Rh and Ir, derived from measurements, the mean absolute error was 0.33 eV (29% of the mean size) in rev-vdW-DF2, 0.49 (43%) in r²SCAN+rVV10, 0.33 (29%) in optB88-vdW and 0.29 (25%) in RPBE. In rev-vdW-DF2, all of them were too strong. RPBE's error is mostly that of NH₃ and two alkanes, which it binds too weakly or not at all. In rev-vdW-DF2, 7 differences between them of over 0.2 eV (0.61 on average) were 25% off, and 100% had the right sign. So rev-vdW-DF2 missed our pass mark (0.2 eV and 25%, with differences under 50% off and 85% right in sign). Trends between faces are barely tested. No measured case had a halogen, a precursor or a large ligand, or was on Mo or a compound.", "In all 26 whole reactions that were checked against tabulated enthalpies (of metal halides, carbonyls and RuO₄), all four methods put the way from the gaseous precursor to the film too far uphill, by a mean 1.6 to 1.9 eV a molecule (47% to 57% of the mean size). Their spread doesn't show this error, and how it's shared among the steps is unknown.", "That check is of clean faces. Among spectators only two values were checked, water's binding among O on Ru and CO's barrier to burning among O on Rh (with 0.44 of a layer, against the measured 0.5), and the mean absolute error was 0.18 eV (20% of the mean size) in rev-vdW-DF2, 0.33 (37%) in r²SCAN+rVV10, 0.18 (21%) in optB88-vdW and 0.27 (30%) in RPBE. These are too few for a pass.", "A lower arrangement may exist. A fragment that is no step's reactant has seldom had such a start.", "Of 161 random states and tops on covered faces, a search twice as long from another seed found one lower by over 0.1 eV for 29 (18%), by 1.12 eV at most, and only a higher one for 25. It found one for 1 of the 2 that had none.", "In 14 random cases with no spin in the narrower cells, VASP's r²SCAN+rVV10 gave the saddles' heights over their two ends within 0.008 eV of this program's on average (1.0% of their mean size), and 0.04 eV at worst."], "search": "The learned potential PET-MAD relaxed 56 starts, and then 32 changes to the lowest. The starts brought the free molecule down onto the layer or into a hole in it, or took its poses from the clean face, so a lower form may lie behind a barrier. Another learned potential relaxed the lowest again. DFT relaxed 5 of the proposed structures.", "reaction": "Rh(Me-amd)(CO)2(g) → Rh(Me-amd)(CO)2*", "its_energy_eV": {"covered": {"rev-vdW-DF2": -2.63, "r²SCAN+rVV10": -3.52, "optB88-vdW": -2.6, "RPBE": 1.47, "range": "4.99 eV, 195% of their mean size (0.92 eV without RPBE)", "signs": "differ, but only by RPBE's"}, "clean": {"rev-vdW-DF2": -3.56, "r²SCAN+rVV10": -4.22, "optB88-vdW": -3.51, "RPBE": -0.97}}, "rise_from_the_clean_face_eV": {"rev-vdW-DF2": 0.93, "r²SCAN+rVV10": 0.7, "optB88-vdW": 0.91, "RPBE": 2.45, "range": "1.75 eV, 140% of their mean size (0.23 eV without RPBE)", "signs": "agree"}, "in_rev-vdW-DF2": {"bonded": "Rh to 3 Rh; N to 1 Rh (×2); C to 3 Rh; C to 1 Rh", "bonded_on_the_clean_face": "Rh to 3 Rh; N to 1 Rh; C to 3 Rh; C to 1 Rh", "bonds_to_the_slab_Å": {"Rh1–Rh(s)": [2.56, 2.82, 2.96], "N6–Rh(s)": [2.08], "N12–Rh(s)": [2.14], "C17–Rh(s)": [1.99, 2.02, 2.15], "C19–Rh(s)": [1.96]}, "own_bonds_Å": {"C2–N6": 1.47, "Rh1–C7": 2.39, "N6–C7": 1.33, "C7–C8": 1.5, "Rh1–N12": 2.03, "C7–N12": 1.4, "N12–C13": 1.48, "Rh1–C17": 2.45, "Rh1–O18": 2.1, "C17–O18": 1.24, "Rh1–C19": 1.99, "C19–O20": 1.18}, "bader_charge_e": -0.07, "bader_charges_e": {"Rh1": 0.57, "C2": 0.31, "N6": -1.03, "C7": 0.86, "C8": 0.02, "N12": -0.95, "C13": 0.28, "C17": 0.6, "O18": -1.04, "C19": 0.85, "O20": -1.04}, "work_function_eV": {"the_layer_alone": 6.87, "with_it": 5.87}, "wavenumbers_cm-1": "74 79 104 107 116 132 144 164 207 221 234 243 246 288 291 303 311 349 372 397 420 428 446 461 480 489 515 541 592 777 932 995 1006 1066 1081 1089 1100 1118 1262 1353 1359 1384 1397 1407 1414 1427 1436 1449 1462 1488 1814 2939 2941 2960 3014 3041 3047 3050 3081 3093", "to_the_nearest_spectators_Å": ["H14–O(l) 2.07", "H16–O(l) 2.34", "H3–O(l) 2.55"], "structure_Å": "Rh1 0.00 0.00 2.21; C2 -3.11 1.92 2.86; H3 -4.20 1.81 3.00; H4 -2.93 2.84 2.30; H5 -2.62 2.00 3.84; N6 -2.58 0.79 2.08; C7 -2.31 -0.33 2.75; C8 -2.80 -0.54 4.16; H9 -2.06 -0.21 4.91; H10 -3.73 0.01 4.32; H11 -3.00 -1.60 4.33; N12 -1.54 -1.31 2.11; C13 -1.21 -2.50 2.92; H14 -2.10 -3.10 3.14; H15 -0.72 -2.21 3.87; H16 -0.51 -3.11 2.35; C17 1.45 1.71 1.22; O18 1.40 1.55 2.45; C19 1.47 -1.33 2.07; O20 1.96 -1.73 3.06; Rh(s) -1.39 -1.37 -0.02; Rh(s) 1.33 -1.35 0.12; Rh(s) -0.02 0.98 -0.16; Rh(s) -2.67 0.98 0.01; Rh(s) 2.69 0.96 -0.14; Rh(s) 1.35 3.34 0.03; O(l) -4.07 -3.05 2.50; O(l) 1.35 -4.52 2.55; O(l) -5.36 4.03 2.51"}, "notes_on_the_results": {"doubts": ["Rh(Me-amd)(CO)2* on the clean face has a ligand that touches its Rh only by another atom than the usual C, which is 2.60 Å away."]}, "run_times": ["a search for a fragment's layers with the learned potential PET-MAD (162 atoms): 3,281 s on 16 vCPUs (AMD EPYC).", "anneals by molecular dynamics, and relaxations with a learned potential, and not DFT (124 atoms): 139 s on one shared H100.", "relaxations with a learned potential, and not DFT, 2 runs (124 to 144 atoms): 2 to 3 s each on one shared H100.", "rev-vdW-DF2 relaxation of a slab in our DFT code, 9 runs (124 to 144 atoms): 182 to 1,715 s each on 16 vCPUs (AMD EPYC, Intel Xeon).", "rev-vdW-DF2 single point on a slab in our DFT code, with a search for lower electronic states, 3 runs (124 to 144 atoms): 210 to 2,134 s each on 16 vCPUs (Intel Xeon).", "a search for a fragment's poses with the learned potential PET-MAD (120 atoms): 2,304 s on 16 vCPUs (AMD EPYC).", "a search for a fragment's poses among spectators with the learned potential PET-MAD (144 atoms): 1,912 s on 16 vCPUs (Intel Xeon).", "r²SCAN+rVV10 single point on a slab in our DFT code, with a search for lower electronic states, 3 runs (124 to 144 atoms): 525 to 879 s each on 16 vCPUs (AMD EPYC, Intel Xeon).", "optB88-vdW single point on a slab in our DFT code, with a search for lower electronic states, 3 runs (124 to 144 atoms): 124 to 390 s each on 16 vCPUs (AMD EPYC, Intel Xeon).", "RPBE single point on a slab in our DFT code, with a search for lower electronic states, 3 runs (124 to 144 atoms): 93 to 354 s each on 16 vCPUs (AMD EPYC, Intel Xeon).", "rev-vdW-DF2 force constants of an adsorbate by finite differences in our DFT code, 4 runs (144 atoms): 1,313 to 2,042 s each on 16 vCPUs (AMD EPYC, Intel Xeon).", "rev-vdW-DF2 relaxation with a molecule's height held in our DFT code, with the learned potential PET-MAD choosing the steps (144 atoms): 1,188 s on 16 vCPUs (AMD EPYC).", "rev-vdW-DF2 single point on a slab in our DFT code, with a search for lower electronic states (144 atoms): 619 s on 32 vCPUs (AMD EPYC)."]}